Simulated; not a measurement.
{"subject": "Diffusion of one P adatom on Zn(0001)", "series": ["Adatoms on Zn(0001), in which the adatom changes", "P adatoms on metals' close-packed faces, in which the substrate's metal changes"], "substrate": "The cell has Zn₆₄ and one adatom, in 10.38 × 10.38 Å at 60°, and is 22.8 Å high. It was cut from the hcp crystal (a = 2.594 Å in r²SCAN+rVV10, and r²SCAN+rVV10's c/a of 1.881), with close-packed rows along x, and its lowest 32 atoms are held. The clean slab was relaxed in each semilocal method, also from one random shake, which found nothing lower by over 0.02 eV. No other reconstruction was tried, whatever the real face does.", "method": {"r²SCAN+rVV10": "Plane-wave PAW in the DFT code, with a cutoff of 450 eV (the middle of a smooth one), 3 × 3 k-points centred on Γ, Gaussian smearing of 0.15 eV extrapolated to zero, and a dipole correction. Sites and saddles were run without spin, unless a test of each found a lower magnetic state. Each site and saddle is converged to 0.03 eV/Å on DFT's own forces, and each saddle's DFT curvature along its path is negative or nearly zero, unless a doubt says otherwise. Forces had an SCF tolerance of 1e-6 eV an atom, which is looser than the default. Each energy had the default, and the program's search for lower electronic states.", "PBEsol": "Converged in the same way at its own lattice constant (+0.1%), with a cutoff of 420 eV. Its points began at r²SCAN+rVV10's, and it had no search of its own for other sites or paths.", "RPBE": "Converged in the same way at its own lattice constant (+3.2%), with a cutoff of 420 eV. Its points began at r²SCAN+rVV10's, and it had no search of its own for other sites or paths.", "search": "The learned potential PET-MAD-S v1.6.0, corrected to this case's 12 r²SCAN+rVV10 points, proposed the structures. From 6 unlike places it found 2 sites and traced 2 paths between sites. Exchange with the surface's atoms isn't covered. Every energy here is DFT's, but which sites a saddle joins, and the stability of each point in other directions, rest on that corrected potential.", "left_out": "The energies have no zero-point or thermal part, and no spin–orbit coupling. The cell is neutral, and the surface has no defects but those named."}, "known_errors": ["Against 87 measured barriers on flat faces, mostly of metals, r²SCAN+rVV10's median error is 26% (0.08 eV), more often too high than too low, which misses our mark of 20%. Between cases that share an adatom or a substrate and differ by over 0.1 eV, it has the right order in 169 of 186 pairs, with a mean error of 47% of the mean difference. The measurements have errors too, and those of different laboratories sometimes differ severalfold. On the 67 that all three have, the median errors are 25% in r²SCAN+rVV10, 26% in PBEsol and 19% in RPBE.", "Against 26 measured adsorption energies of metal atoms, nearly all on metals, r²SCAN+rVV10's median error is 26% (0.53 eV; always guessing the measured median gives 15%), and it binds too strongly in 21. That misses our mark of 10%.", "A harder search from other starts, begun on another potential, was made for 24 random cases of this sort. It changed none of 31 barriers by over 0.03 eV, and 2 more had a value in only one of the searches. Rearranged structures are only met by chance, and it met one over 0.1 eV below the usual search's lowest in 1 of those cases. In one its lowest site was 1.6 eV (20%) higher.", "In 15 random cases on flat metals, two more layers with a finer k-mesh and more vacuum changed barriers by a mean of 0.01 eV (2% of their mean size) and at most 0.03 eV, and adsorption energies by a mean of 0.04 eV (1% or less of their mean size) and at most 0.14 eV. In 1 case the larger cell gave no barrier. In one more the two cells' lowest sites were unlike structures, 2.8 eV apart.", "In 11 random cases on flat metals, a wider cell changed barriers by a mean of 0.01 eV (3% of their mean size) and at most 0.07 eV, and adsorption energies by a mean of 0.04 eV (1% of their mean size) and at most 0.11 eV. In one more the two cells' lowest sites were unlike structures, 1.1 eV apart."], "meanings": "An adsorption energy is from the clean slab and the free atom, and is negative where the atom binds. A barrier for hopping is the highest saddle on the lowest route that was found from the adatom's lowest site to a copy of it, less that site's energy. A structure counts as rearranged, and not as a site, if an atom of the slab has left its place, or if the adatom lies over 2 Å below where it would touch the slab from above (by covalent radii).", "energies_eV": {"barrier for hopping, in the easiest direction": {"r²SCAN+rVV10": 0.287, "PBEsol": 0.251, "RPBE": 0.343}, "adsorption energy": {"r²SCAN+rVV10": -3.254, "PBEsol": -3.584, "RPBE": -3.031}}, "agreement_between_methods": ["The barrier for hopping spans 0.092 eV among these 3 methods, or 31% of their mean size.", "The adsorption energy spans 0.553 eV among these 3 methods, or 17% of their mean size.", "They agree on the sign of each energy that more than one of them gives."], "rates_per_second": {"about": "At 25, 100, 250 and 400 °C, for crossing one copy of that saddle from the site that its barrier counts from, by transition-state theory with no tunnelling or recrossing. The prefactors haven't been checked against measurements, and an error of 0.1 eV in a barrier changes a rate 49-fold at 25 °C and 5.6-fold at 400 °C.", "hopping, in the easiest direction": {"prefactor": "6.2e12, 7.8e12, 1.1e13, 1.4e13 (assumed to be kT/h, so these rates may be tenfold off or more)", "r²SCAN+rVV10": "8.7e7, 1.0e9, 1.9e10, 1.0e11", "PBEsol": "3.6e8, 3.2e9, 4.2e10, 1.9e11", "RPBE": "9.9e6, 1.8e8, 5.4e9, 3.8e10", "fastest_over_slowest": "36, 17, 7.7, 4.9"}}, "routes_in_r²SCAN+rVV10": {"barrier for hopping, in the easiest direction": "Routes of this height span the whole plane. On the corrected potential one of them has 2 moves, of 1.5 and 1.5 Å, and advances by (-2.6, 0.0) Å."}, "sites_and_saddles_in_r²SCAN+rVV10": {"lowest site": {"place": "an hcp hollow (above an atom of the second layer)", "nearest_neighbours_A": "3 Zn at 2.27", "height_over_the_clean_slab's_outermost_atom_A": 2.03, "most_displaced_atom_of_the_slab": "Zn, by 0.64 Å", "adatom's_Bader_charge_e": -0.67, "adatom's_Hirshfeld_moment_muB": 0.0, "change_in_the_work_function_eV": 0.57, "atoms_around_the_adatom_A": "P 0.00 0.00 0.00; Zn -1.51 -0.87 -1.44; Zn 1.51 -0.87 -1.45; Zn 0.00 1.74 -1.45; Zn 2.59 1.50 -2.09; Zn 0.00 -2.99 -2.09; Zn -2.59 1.50 -2.09"}, "saddle of the hop": {"energy_over_the_lowest_site_eV": 0.287, "place": "0.3 Å from a bridge", "nearest_neighbours_A": "1 Zn at 2.29, 1 Zn at 2.30, 1 Zn at 2.34", "height_over_the_clean_slab's_outermost_atom_A": 1.81, "most_displaced_atom_of_the_slab": "Zn, by 0.57 Å", "adatom's_Bader_charge_e": -0.67, "adatom's_Hirshfeld_moment_muB": 0.0, "change_in_the_work_function_eV": 0.48, "adatom's_rough_share_of_the_motion_along_the_path": 0.41, "atoms_around_the_adatom_A": "P 0.00 0.00 0.00; Zn 0.46 -1.51 -1.66; Zn -1.04 1.09 -1.73; Zn 1.73 0.97 -1.25; Zn -2.18 -1.29 -1.66; Zn 0.39 3.24 -1.91; Zn 3.02 -1.33 -1.90; Zn -3.56 0.95 -1.87; Zn -0.93 -3.61 -1.87"}, "other site 1": {"energy_over_the_lowest_site_eV": 0.238, "place": "an fcc hollow (above no atom of the second layer)", "nearest_neighbours_A": "3 Zn at 2.28", "height_over_the_clean_slab's_outermost_atom_A": 2.0, "most_displaced_atom_of_the_slab": "Zn, by 0.53 Å", "adatom's_Bader_charge_e": -0.65, "adatom's_Hirshfeld_moment_muB": 0.0, "change_in_the_work_function_eV": 0.58, "atoms_around_the_adatom_A": "P 0.00 0.00 0.00; Zn 1.48 0.85 -1.51; Zn -1.47 0.86 -1.51; Zn 0.00 -1.70 -1.52; Zn -2.61 -1.50 -2.08; Zn 2.61 -1.50 -2.08; Zn 0.00 3.02 -2.08"}}, "clean_surface": {"work_function_eV": {"r²SCAN+rVV10": 3.97, "PBEsol": 3.94, "RPBE": 3.68}, "top_layer's_d_band_centre_from_the_Fermi_level_eV": {"r²SCAN+rVV10": {"Zn": -7.55}}}, "free_atom": {"moment_muB": {"r²SCAN+rVV10": 3.0, "PBEsol": 3.0, "RPBE": 3.0}}, "run_times": ["r²SCAN+rVV10 relaxation of a bulk metal in the DFT code (2 atoms): 10 s on 8 vCPUs (AMD EPYC).", "r²SCAN+rVV10 relaxation of a clean slab (64 atoms): 138 s on 16 vCPUs (AMD EPYC).", "search for sites and paths on the learned potential PET-MAD-S v1.6.0 (65 atoms): 144 s on 8 vCPUs (AMD EPYC).", "r²SCAN+rVV10 single points that steer the search in the DFT code, 3 runs (65 atoms): 9 to 14 s each on one H100.", "search for sites and paths on the learned potential PET-MAD-S v1.6.0, corrected to the DFT points so far, 3 runs (65 atoms): 109 to 163 s each on 8 vCPUs (AMD EPYC, Intel Xeon).", "r²SCAN+rVV10 points that settle a minimum, and its search for lower states, in the DFT code, 2 runs (65 atoms): 28 to 30 s each on one H100.", "r²SCAN+rVV10 points that settle a saddle, and its search for lower states, in the DFT code (65 atoms): 31 s on one H100.", "r²SCAN+rVV10 single point of a clean slab, with the search for lower states, in the DFT code (64 atoms): 156 s on 16 vCPUs (AMD EPYC).", "r²SCAN+rVV10 states of a free atom in the DFT code (1 atoms): 36 s on 8 vCPUs (AMD EPYC).", "PBEsol relaxation of a bulk metal in the DFT code (2 atoms): 8 s on 8 vCPUs (AMD EPYC).", "PBEsol relaxation of a clean slab, 2 runs (64 atoms): 14 to 156 s each on 16 vCPUs (AMD EPYC).", "PBEsol single point of a clean slab, with the search for lower states, in the DFT code (64 atoms): 84 s on 16 vCPUs (AMD EPYC).", "PBEsol states of a free atom in the DFT code (1 atoms): 12 s on 8 vCPUs (AMD EPYC).", "PBEsol points that settle a minimum, and its search for lower states, in the DFT code, 2 runs (65 atoms): 23 to 27 s each on one H100.", "PBEsol points that settle a saddle, and its search for lower states, in the DFT code (65 atoms): 32 s on one H100.", "RPBE relaxation of a bulk metal in the DFT code (2 atoms): 8 s on 8 vCPUs (AMD EPYC).", "RPBE relaxation of a clean slab, 2 runs (64 atoms): 20 to 102 s each on 16 vCPUs (AMD EPYC, Intel Xeon).", "RPBE single point of a clean slab, with the search for lower states, in the DFT code (64 atoms): 134 s on 16 vCPUs (Intel Xeon).", "RPBE states of a free atom in the DFT code (1 atoms): 13 s on 8 vCPUs (AMD EPYC).", "RPBE points that settle a minimum, and its search for lower states, in the DFT code, 2 runs (65 atoms): 28 to 38 s each on one H100.", "RPBE points that settle a saddle, and its search for lower states, in the DFT code (65 atoms): 36 s on one H100."]}